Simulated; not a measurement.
{"formula": "AgGa6Al", "space_group": "P-1", "property": "electric field gradients and quadrupole couplings", "method": {"name": "r²SCAN", "program": "dft", "known_error": "In our tests on 74 crystals, 83 quadrupole couplings of various elements lay typically 10% from the measured ones, and within 25% four times in five, though small ones can be far off."}, "notes": ["The gradients are for atoms at rest. Vzz is the tensor's principal value of largest size. A coupling is the size of eQVzz/h, for the isotope's tabulated quadrupole moment Q (Stone, IAEA, INDC(NDS)-0833, 2021). A site's number counts its element's sites in the structure's order."], "caution": "Some of these results are doubtful; see the notes after them.", "structure": {"cell": {"a": 4.478, "b": 5.963, "c": 6.728, "alpha": 99.8, "beta": 109.4, "gamma": 111.12}, "sites": [["Ag", "1a", 0, 0, 0], ["Ga", "2i", 0.1643, 0.4395, 0.8873], ["Ga", "2i", 0.3539, 0.2301, 0.4687], ["Ga", "2i", 0.3955, 0.0215, 0.7752], ["Al", "1g", 0, 0.5, 0.5]], "relaxed_in": "r²SCAN", "starting_structure": "a calculated one from the Alexandria database"}, "values": {"sites": {"Ag": {"Vzz_1e21_V_per_m2": 6.21, "asymmetry": 0.06}, "Ga1": {"Vzz_1e21_V_per_m2": 7.05, "asymmetry": 0.52, "isotope": "69Ga", "quadrupole_coupling_size_MHz": 29.1, "highest_NQR_line_MHz": 15.2}, "Ga2": {"Vzz_1e21_V_per_m2": 3.79, "asymmetry": 0.09, "isotope": "69Ga", "quadrupole_coupling_size_MHz": 15.7, "highest_NQR_line_MHz": 7.84}, "Ga3": {"Vzz_1e21_V_per_m2": 3.89, "asymmetry": 0.54, "isotope": "69Ga", "quadrupole_coupling_size_MHz": 16.1, "highest_NQR_line_MHz": 8.41}, "Al": {"Vzz_1e21_V_per_m2": -1.73, "asymmetry": 0.68, "Vzz_axis": "towards a neighbouring Ga", "isotope": "27Al", "quadrupole_coupling_size_MHz": 6.13, "highest_NQR_line_MHz": 1.71}}}, "ground_state": {"method": "r²SCAN", "program": "dft", "energy_above_hull_meV_per_atom": 110, "magnetic_order": "none"}, "notes_on_the_results": {"notes": ["By Löwdin's projections, Al's p orbital along the axis of Vzz holds 0.77 electrons, and the two across it 0.66 each on average. These counts move charge from anions to cations, so they compare only between sites with like neighbours, and to about 0.03 electron. In our tests an imbalance of under 0.2 electron followed the gradient poorly.", "At Ag, Ga1, Ga2 and Ga3, a coarser mesh of k-points may change the gradient by up to a quarter, or by 0.04 × 10²¹ V/m² where it is small."]}, "run_times": {"this_property": ["r²SCAN single point with electric field gradients, 2 runs (8 atoms): 27 s (1,386 k-points) and 63 s (3,024 k-points) on 16 vCPUs (AMD EPYC).", "r²SCAN single point (8 atoms, 616 k-points): 21 s on 16 vCPUs (AMD EPYC).", "Together these used 30 vCPU-minutes."]}}